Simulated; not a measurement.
{"formula": "Sr3Ag", "space_group": "Pnma", "property": "Bader charges", "method": {"name": "r²SCAN, with Bader's analysis of the density", "program": "our DFT code", "known_error": "In our tests on over 100 crystals, our DFT code's and VASP's mean charges of an element differed by 0.01 e in the median, and by about 0.3 e at most, in perchlorates, where our DFT code's match a calculation with all the electrons."}, "notes": ["A Bader charge is not an oxidation state: in a salt it's usually smaller, and in an alloy it also counts how the atoms share the space.", "Our own script averages the atoms' charges, and gives any maximum of the density on a bond between two like atoms of a non-metal or metalloid to those atoms.", "Electrons between the atoms, as in an electride, count as an atom's unless the density has a maximum there."], "caution": "The crystal's structure or ground state is in some doubt; see the notes after the results.", "values": {"mean_charges_e": {"Sr": 0.84, "Ag": -2.52}, "mean_basin_volumes_Å3": {"Sr": 35.5, "Ag": 65.5}}, "structure": {"cell": {"a": 8.416, "b": 11.013, "c": 7.422}, "sites": [["Sr", "4c", 0.0381, 0.25, 0.148], ["Sr", "8d", 0.1748, 0.0668, 0.6651], ["Ag", "4c", 0.3785, 0.25, 0.9467]], "relaxed_in": "r²SCAN", "starting_structure": "a calculated one from the Alexandria database"}, "ground_state": {"method": "r²SCAN", "program": "our DFT code", "energy_above_hull_meV_per_atom": 0, "magnetic_order": "ferromagnetic", "kind_of_order_is_decided_in_this_method": false}, "notes_on_the_results": {"notes": ["The remaining notes are on the crystal's structure and ground state.", "The magnetic order is undecided, since the lowest states are too close to rank with confidence. DFT often gives a metal weak moments that the real one lacks, so this one's may not be real."]}, "run_times": {"this_property": ["Our DFT code, r²SCAN single point with Bader charges (16 atoms, 144 k-points, spin-polarised): 14 min on 16 vCPUs (AMD EPYC)."]}}